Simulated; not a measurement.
{"formula": "HfCoAl4", "space_group": "Pmma", "property": "orbital make-up of the electronic states", "method": {"name": "r²SCAN, with Löwdin's projections of the states", "program": "our DFT code", "known_error": "In our tests on 61 crystals, our DFT code and VASP agreed within 0.05 eV on a centre and 1 point on a share nine times in ten, but another choice of orbitals often changes a share by 10 to 60% of itself, and typically moves a centre by 0.1 eV, or by 0.3 for an early metal's d and 0.7 for a metal's p."}, "notes": ["Our DFT code projects the states on free atoms' orbitals, made orthogonal by Löwdin's method, and our own script averages over energy, so counts and shares are approximate.", "A shell's centre is the mean energy of the middle 80% of its filled states, over all its element's atoms, and its marks are the means around their 10% and 90% points. Its count includes its share of the bonds, so a formally empty shell has one too.", "Energies are from the Fermi level, and states are counted down to −12 eV, or −17 for Hf 5d and Al 3p. A shell may have gaps between its marks, so its centre is a mean and needn't be a level. Weight in a distant band can pull a mark far out, and the centre too.", "Densities of states are of both spins, and are converged to about 5%, except beside narrow peaks and in dips. Those at the Fermi level are averaged over about 0.1 eV, so beside a steep edge they take in its tail.", "The rest of the states lies in shells that aren't named, such as most elements' outer s, or in no orbital, as between the atoms. Most metals' empty p shells aren't projected on, so their neighbours' counts and shares take in part of that weight.", "These states are calculated without spin–orbit coupling, which would split Hf 5d.", "The remaining notes are on the crystal's structure and ground state.", "r²SCAN puts the magnetic metals Cr, Fe and Co too low in energy beside many of their compounds, so one that has been made can seem unstable, most of all where that element is among its competing phases."], "caution": "The crystal's structure or ground state is in some doubt; see the notes after the results.", "values": {"filled_shells": {"Hf 5d": {"electrons_per_atom": 3.2, "centre_eV": -2.59, "lower_mark_eV": -5.9, "upper_mark_eV": -0.3}, "Co 3d": {"electrons_per_atom": 8.1, "centre_eV": -2.3, "lower_mark_eV": -3.8, "upper_mark_eV": -1.0}, "Al 3p": {"electrons_per_atom": 2.2, "centre_eV": -4.26, "lower_mark_eV": -8.4, "upper_mark_eV": -1.3}}, "states_at_the_fermi_level_per_eV_per_atom": 0.57, "mean_states_per_eV_per_atom_in_ranges_from_the_fermi_level": {"−1.5 to 0 eV": 0.44, "−0.3 to 0 eV": 0.51, "0 to 0.3 eV": 0.64, "0 to 1.5 eV": 0.5}, "shares_at_the_fermi_level_percent": {"Hf 5d": 39, "Co 3d": 25, "Al 3p": 22, "the rest": 14}, "states_at_the_fermi_level_per_eV_per_atom_of_its_element": {"Hf 5d": 1.33, "Co 3d": 0.86, "Al 3p": 0.18}}, "structure": {"cell": {"a": 7.461, "b": 3.848, "c": 6.478}, "sites": [["Hf", "2e", 0.25, 0, 0.3857], ["Co", "2e", 0.25, 0, 0.7973], ["Al", "2a", 0, 0, 0], ["Al", "2f", 0.25, 0.5, 0.0485], ["Al", "4j", 0.0656, 0.5, 0.6849]], "relaxed_in": "r²SCAN", "starting_structure": "a calculated one from the Alexandria database"}, "ground_state": {"method": "r²SCAN", "program": "our DFT code", "energy_above_hull_meV_per_atom": 124, "magnetic_order": "ferromagnetic"}, "notes_on_the_results": {"notes": ["Within 1.5 eV of the Fermi level the density of states, per eV and atom and averaged over about 0.1 eV, is highest (0.73) at the lower end of that range. Within 1.5 eV of the Fermi level it is lowest (0.20) at −0.60 eV.", "The remaining notes are on the crystal's structure and ground state.", "DFT often gives a metal weak moments that the real one lacks, so this one's may not be real."]}, "run_times": {"this_property": ["Our DFT code, r²SCAN single point with density of states (12 atoms, 270 k-points, 1,530-point k-mesh for the density of states, spin-polarised): 41 s on 16 vCPUs (AMD EPYC)."]}}